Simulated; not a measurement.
{"formula": "Cd0.875Pd0.125Se", "space_group": "P6_3mc", "property": "random alloy", "of": {"alloy": "Cd1-xPdxSe", "x": 0.125}, "method": {"name": "r²SCAN+rVV10 on a special quasirandom cell of 64 atoms, at 0 K and without the entropy of mixing; the gap is HSE06's without spin–orbit coupling, from that cell's highest filled level to its lowest empty one", "program": "The DFT code, and icet 4.0 for the arrangement", "known_error": "In our tests on nine compounds of Pd, Pt or Ir without moments, none an oxide, fluoride or chloride, HSE06 missed the measured gap by 0.3 eV on average, either way."}, "notes": ["The gap is that of one small arrangement, whose outermost levels may lie on a few atoms, so it can differ in a larger cell.", "The cell holds only 4 Pd atoms, so it is a rough stand-in for a random alloy.", "The distances are means over each shared site's 4 nearest atoms in the structure that is given, and leave out any bond that the cell has formed since."], "caution": "Some of these results are doubtful; see the notes after them.", "values": {"band_gap_eV": 1.0, "mixing_energy_meV_per_atom": 48.8, "interaction_parameter_eV_per_shared_site": 0.892, "formation_energy_eV_per_atom": -0.597, "density_g_per_cm3": 5.91, "volume_Å3_per_atom": 26.79, "volume_above_vegards_law_percent": -1.5, "mean_lengths_of_the_given_structures_bonds_Å": {"Cd–Se": 2.65, "Pd–Se": 2.52}}, "structure": {"cell": {"a": 4.253, "c": 6.918}, "sites": [[{"Cd": 0.875, "Pd": 0.125}, "2b", "1/3", "2/3", 0], ["Se", "2b", "1/3", "2/3", 0.3711]], "relaxed_in": "r²SCAN+rVV10", "starting_structure": "one between the relaxed CdSe and PdSe, both begun in the structure of CdSe, which is a measured one from the Crystallography Open Database"}, "ground_state": {"method": "r²SCAN+rVV10", "program": "dft", "energy_above_hull_meV_per_atom": 86}, "notes_on_the_results": {"notes": ["The cell didn't keep the structure that is given, since its atoms moved up to 1.1 Å from their sites and it was strained by 9%, so its values are those of a distorted form.", "PdSe keeps this space group, but differs much from CdSe in its atoms' places or its cell's shape, and the mixing energy and Vegard's law are taken from that form.", "By a learned potential, PdSe would distort in this structure and gain 72 meV per atom. Its energy and volume leave that out, while the alloy's cell was free to distort, so the mixing energy may be too low, and the departure from Vegard's law may be the distortion's.", "Among measured and predicted phases the hull is of CdSe (P6_3mc) and PdSe (P4_2/m), and lies 37 meV per atom below those end members.", "Neither end member was found to have moments, and the cell was calculated without spin. Another cell, which was started with parallel spins on Pd, gave a mixing energy of 51.9 meV per atom, at x = 0.125.", "Two Pd atoms in the cell lie only 2.87 Å apart, against 3.37 for the nearest two of Cd, so its values may be those of bonded pairs.", "The structure is the supercell's average, in CdSe's symmetry, and the atoms lie up to 1.14 Å from its sites. A learned potential took the relaxation's first steps, and DFT finished it.", "The formation energy is relative to hcp Cd, fcc Pd (ferromagnetic in r²SCAN+rVV10, unlike the real metal; the moments lower that metal by about 10 meV per Pd atom) and trigonal Se."]}, "run_times": {"this_property": ["r²SCAN+rVV10 single point, 2 runs (4 atoms): 6 s (486 k-points) and 10 s (108 k-points, spin-polarised) on 4 vCPUs (AMD EPYC).", "r²SCAN+rVV10 relaxation (4 atoms, 108 k-points, 5 steps): 6 s on 4 vCPUs (AMD EPYC 9R45).", "r²SCAN+rVV10 single point with band energies, 2 runs (4 atoms, 108 k-points): 7 s (bands at 3 k-points) and 12 s (bands at 64 k-points) on 4 vCPUs (Intel Xeon).", "The learned potential PET-MAD, first guess at the structure, which DFT may not use (4 atoms): 11 s on 4 vCPUs (AMD EPYC).", "r²SCAN+rVV10 single point, 9 runs: from 9 s (4 atoms, 600 k-points, light settings) to 20 s (8 atoms, 300 k-points, spin-polarised, light settings) on 4 vCPUs (Intel Xeon), summing to 1.9 min.", "r²SCAN+rVV10 single point, 4 runs: from 4 s (8 atoms, 250 k-points, spin-polarised, light settings) to 5.4 min (64 atoms, 4×4×4 k-mesh, spin-polarised) on 16 vCPUs, summing to 10 min.", "r²SCAN+rVV10 relaxation, 5 runs: from 6 s (4 atoms, 600 k-points, spin-polarised, 7 steps) to 14 min (64 atoms, 3×3×3 k-mesh, spin-polarised, 6 steps) on 16 vCPUs, summing to 18 min.", "r²SCAN+rVV10 relaxation, 3 runs (4 atoms): from 8 s (256 k-points, 3 steps) to 45 s (196 k-points, spin-polarised, 11 steps) on 4 vCPUs (Intel Xeon), summing to 83 s.", "r²SCAN+rVV10 single point with band energies (4 atoms, 726 k-points, bands at 199 k-points): 25 s on 4 vCPUs (Intel Xeon).", "r²SCAN+rVV10 single point with band energies, 3 runs (64 atoms, 3×3×3 k-mesh): from 2.3 min (bands at 14 k-points) to 10 min (bands at 68 k-points) on 16 vCPUs, summing to 16 min.", "The learned potential PET-OMat, relaxations of the shaken end members, with the choice of their supercell (64 atoms): 96 s on 4 vCPUs (AMD EPYC).", "icet and the learned potential PET-OMat, search for a special quasirandom structure, and its relaxation to start DFT from (64 atoms): 40 s on 4 vCPUs (AMD EPYC).", "r²SCAN+rVV10 relaxation, unconverged, 7 runs (64 atoms, 3×3×3 k-mesh): from 6.2 min (7 steps) to 46 min (spin-polarised, 6 steps) on 16 vCPUs, summing to 2.8 h.", "HSE06 single point with band energies (64 atoms, 4 k-points, bands at 2 k-points): 6.3 min on 32 vCPUs (Intel Xeon).", "Together these used 60 vCPU-hours.", "Its runs, timed or not, include those on its pure end members."]}}